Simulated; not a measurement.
{"formula": "ZrTi2Nb", "space_group": "P4/mmm", "property": "optical response and colour of a metal", "method": {"name": "r²SCAN", "program": "dft", "known_error": "In our tests on 21 metals, its reflectance near 633 nm missed the measured one by 4 percentage points in the median, but by 19 to 28 in copper, TiN and AuAl₂, and in an earlier test by 38 in VN."}, "notes": ["The spectrum is that of independent particles, without local fields or spin–orbit coupling. The free electrons' damping isn't calculated, but taken as 0.1 eV. The transitions between bands are smeared by 0.1 eV, and their lifetimes, which would smooth peaks and dips, are left out.", "A reflectance is a flat surface's at normal incidence, and the colour is that of its mirror reflection in daylight. They and ε are means over polarisations. The film is free-standing and has that mean ε, and the sunlight is AM1.5G. The sphere is far smaller than the wavelength, and a value for a range is a mean over photon energy.", "These are the figures of the magnetic order that is given, and can change much with that order. The plasma energy and colour can be far off if the moments are false.", "The lowest plasmon is taken as the first energy at which ε₁ rises through zero with an ε₂ under 2, or under 5 if that zero is sharp. The strongest peak of energy loss can lie far higher. Over 8 eV ε₁ often grazes zero, so the plasmon can be many eV wide, and another zero could have counted. Its energy hasn't been tested against measurement.", "The remaining notes are on the crystal's structure and ground state.", "r²SCAN can give a metal moments that are too large, or that the real one lacks, and can choose the wrong order."], "values": {"unscreened_plasma_energy_of_free_electrons_eV": 3.68, "least_unscreened_plasma_energy_over_polarisations_eV": 3.26, "polarisation_of_plasmon_and_onset": "across c", "lowest_plasmon_eV": 9.53, "interband_onset_eV": null, "reflectance_percent": {"450 nm": 50, "550 nm": 50, "633 nm": 53, "650 nm": 55}, "permittivity_at_633_nm": {"ε1": -2.3, "ε2": 17}, "interband_ε2": {"0.5 eV": 67, "0.75 eV": 54, "1 eV": 53, "1.25 eV": 38, "1.5 eV": 28, "2 eV": 17, "3 eV": 16, "5 eV": 11}, "plasmonic_quality_−ε1/ε2_at_633_nm": 0.14, "colour_CIELAB": {"L*": 76, "a*": 2, "b*": 1, "C*": 2}, "sunlight_absorbed_by_an_opaque_piece_percent": 40, "daylight_through_a_10_nm_film_percent": 26, "width_of_hyperbolic_range_eV": 0.0, "absorption_of_a_small_sphere_in_water_um2_per_um3": {"400 to 700 nm": 15, "700 to 1350 nm": 4.5}, "mean_interband_ε2_from_800_to_2500_nm": 48}, "structure": {"cell": {"a": 3.378, "c": 6.767}, "sites": [["Zr", "1a", 0, 0, 0], ["Ti", "2h", 0.5, 0.5, 0.2787], ["Nb", "1b", 0, 0, 0.5]], "relaxed_in": "r²SCAN", "starting_structure": "a calculated one from the Alexandria database"}, "ground_state": {"method": "r²SCAN", "program": "dft", "energy_above_hull_meV_per_atom": 39, "magnetic_order": "antiferromagnetic"}, "notes_on_the_results": {"notes": ["The free electrons' plasma energy is 3.68 eV (3.9 across c and 3.3 along c). The plasmon is given for light polarised across c, where the crystal conducts best. That polarisation's ε₁ first rises through zero at 2.01 eV, but with an ε₂ of 16 that is too damped to count as a plasmon. The lowest zero that is sharp, or has little loss, is the plasmon at 9.53 eV.", "Up to 8 eV, the mean ε₂ of the transitions between bands has a local peak of 3.6 at 7.5 eV. For light polarised across c, the ε₂ of the transitions between bands is already over 1 at 0.3 eV, the lowest energy that is looked at, so no onset is given. A clear window, in which it stays under 1 just above the plasmon, is looked for only where the plasmon lies under 5 eV.", "At 633 nm, depending on the polarisation, it reflects 51% across c and 59% along c, a contrast of 9 points by the unrounded values.", "The absorption of a small sphere of it in water has no strong, clear peak between 0.5 and 5 eV, but rises to 42 μm² per μm³ by 5 eV. The sphere's plasmon needs ε₁ near −3.5 and a small ε₂.", "From 3.44 eV to 4.12 eV, ε₁ is negative for one polarisation and positive for another, and that is the widest of several such stretches. But to count as hyperbolic it has to be larger in size than ε₂ in both, and no such range is 0.05 eV wide. Within that stretch it comes nearest at 3.78 eV, where ε is 1.4 + 16i across c and −1.4 + 15i along c."]}, "run_times": {"this_property": ["r²SCAN single point with independent-particle optics (8 atoms, 576 k-points, 136 bands, k·p interpolation between the k-points, spin-polarised): 2.8 min on 4 vCPUs (AMD EPYC)."]}}